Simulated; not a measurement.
{"series": "H that leaves one passivated site, to end in a back bond (at H133, a dangling bond on Si, backed by two Si and one O) in a stack of SiO₂ on Si(001), by the charge", "what_changes": "the charge", "about": "These values are gathered from the members' own records, and the series may have further members that aren't given here. A pair of members is compared in the methods that have both. The methods disagree on it if two put it in opposite orders, each by more than any stated margin, and it's otherwise too close to tell if one is within that margin. Signs are counted likewise. A percentage is null where the mean size is within the margin. Agreement between methods doesn't show that they're right.", "quantities": [{"quantity": "the barrier from the start, in eV", "methods_and_checks": [{"for": ["−1"], "about": "Plane-wave PAW DFT, with waves that fade out about a cutoff of 510 eV and end at 561, the one k-point (¼, ¼, ¼) and 0.01 eV of Gaussian smearing. A learned potential proposed each route, and r²SCAN and HSE06 each relaxed its ends and its elastic band, unless a member's note says otherwise. The other hybrids are single points on HSE06's path, and the other functionals on r²SCAN's. Each member has its own lowest route, so the partner atoms can differ, as well as what the series changes. A route has a start and an end. Each is this route's own local minimum, with the reactants or the products side by side, and their lowest form can lie well under it. Against 10 measured activation energies of H₂'s reaction with dangling bonds and of the H's loss, with zero-point terms, HSE06 was 0.35 eV off on average (16% of their size). That missed our marks, but beat predicting no change between like cases. The others' mean misses were: HISS 0.36 eV (17%), r²SCAN 0.39 eV (18%). At the Si and Ge of a channel, its barriers counted from H₂ in the gas were on average 0.33 eV too low (21%), and its energies to free an H atom 0.48 eV too high (18%). Some of the measured barriers count from H₂ dissolved in the oxide, which could move that first error by 0.1 eV (6%) either way. Those are all in Si, SiGe, SiC or SiO₂, and no other material's, passivant's or step's energy was checked. For SiO₂ on Si(001), the HSE06 barrier for holes from Si into amorphous SiO₂, as a mean over its interfaces, is 0.74 eV (17%) under the median of 4 laboratories' measurements. For SiO₂ on Si(001), the HSE06 barrier for electrons from the valence edge of Si into amorphous SiO₂, as a mean over its interfaces, is 0.49 eV (12%) under the median of 2 laboratories' measurements."}, {"for": ["no added charge"], "about": "Plane-wave PAW DFT, with waves that fade out about a cutoff of 510 eV and end at 561, the one k-point (¼, ¼, ¼) and 0.01 eV of Gaussian smearing. A learned potential proposed each route, and r²SCAN and HSE06 each relaxed its ends and its elastic band, unless a member's note says otherwise. The other hybrids are single points on HSE06's path, and the other functionals on r²SCAN's. Each member has its own lowest route, so the partner atoms can differ, as well as what the series changes. A route has a start and an end. Each is this route's own local minimum, with the reactants or the products side by side, and their lowest form can lie well under it. Against 10 measured activation energies of H₂'s reaction with dangling bonds and of the H's loss, with zero-point terms, HSE06 was 0.35 eV off on average (16% of their size). That missed our marks, but beat predicting no change between like cases. The others' mean misses were: HISS 0.36 eV (17%), r²SCAN 0.39 eV (18%). At the Si and Ge of a channel, its barriers counted from H₂ in the gas were on average 0.33 eV too low (21%), and its energies to free an H atom 0.48 eV too high (18%). Some of the measured barriers count from H₂ dissolved in the oxide, which could move that first error by 0.1 eV (6%) either way. Those are all in Si, SiGe, SiC or SiO₂, and no other material's, passivant's or step's energy was checked."}], "members": [{"member": "−1", "note": "It breaks Si112–Si128. It forms Si112–H259. The hybrids' values are single points on r²SCAN's path. In HSE06, HISS and r²SCAN throughout the step a carrier stays in the stack's own bands, or on atoms further from the site, so the reacting atoms have another charge than the cell's, and the energies have no correction.", "HSE06": 2.08, "HISS": 2.27, "r²SCAN": 1.99}, {"member": "no added charge", "note": "It breaks Si112–Si128. It forms Si112–H259.", "HSE06": 2.09, "HISS": 2.29, "r²SCAN": 2.0, "RPBE": 1.89}], "agreement": {"margin": 0.05, "all methods": {"on_each_member's_sign": {"agree": 2, "disagree": 0}, "on_each_pair's_order": {"agree": 0, "disagree": 0, "too_close_to_tell": 1}}, "HISS against HSE06": {"on_each_member's_sign": {"agree": 2, "disagree": 0}, "on_each_pair's_order": {"agree": 0, "disagree": 0, "too_close_to_tell": 1}, "mean_difference": 0.195, "mean_absolute_difference_as_percent_of_the_mean_size": 9.4, "mean_absolute_difference_in_changes_between_members_as_percent_of_their_mean_size": null}, "r²SCAN against HSE06": {"on_each_member's_sign": {"agree": 2, "disagree": 0}, "on_each_pair's_order": {"agree": 0, "disagree": 0, "too_close_to_tell": 1}, "mean_difference": -0.09, "mean_absolute_difference_as_percent_of_the_mean_size": 4.3, "mean_absolute_difference_in_changes_between_members_as_percent_of_their_mean_size": null}}}, {"quantity": "the reverse barrier, in eV", "methods_and_checks": [{"for": ["−1", "+1"], "about": "Plane-wave PAW DFT, with waves that fade out about a cutoff of 510 eV and end at 561, the one k-point (¼, ¼, ¼) and 0.01 eV of Gaussian smearing. A learned potential proposed each route, and r²SCAN and HSE06 each relaxed its ends and its elastic band, unless a member's note says otherwise. The other hybrids are single points on HSE06's path, and the other functionals on r²SCAN's. Each member has its own lowest route, so the partner atoms can differ, as well as what the series changes. A route has a start and an end. Each is this route's own local minimum, with the reactants or the products side by side, and their lowest form can lie well under it. Against 10 measured activation energies of H₂'s reaction with dangling bonds and of the H's loss, with zero-point terms, HSE06 was 0.35 eV off on average (16% of their size). That missed our marks, but beat predicting no change between like cases. The others' mean misses were: HISS 0.36 eV (17%), r²SCAN 0.39 eV (18%). At the Si and Ge of a channel, its barriers counted from H₂ in the gas were on average 0.33 eV too low (21%), and its energies to free an H atom 0.48 eV too high (18%). Some of the measured barriers count from H₂ dissolved in the oxide, which could move that first error by 0.1 eV (6%) either way. Those are all in Si, SiGe, SiC or SiO₂, and no other material's, passivant's or step's energy was checked. For SiO₂ on Si(001), the HSE06 barrier for holes from Si into amorphous SiO₂, as a mean over its interfaces, is 0.74 eV (17%) under the median of 4 laboratories' measurements. For SiO₂ on Si(001), the HSE06 barrier for electrons from the valence edge of Si into amorphous SiO₂, as a mean over its interfaces, is 0.49 eV (12%) under the median of 2 laboratories' measurements."}, {"for": ["no added charge"], "about": "Plane-wave PAW DFT, with waves that fade out about a cutoff of 510 eV and end at 561, the one k-point (¼, ¼, ¼) and 0.01 eV of Gaussian smearing. A learned potential proposed each route, and r²SCAN and HSE06 each relaxed its ends and its elastic band, unless a member's note says otherwise. The other hybrids are single points on HSE06's path, and the other functionals on r²SCAN's. Each member has its own lowest route, so the partner atoms can differ, as well as what the series changes. A route has a start and an end. Each is this route's own local minimum, with the reactants or the products side by side, and their lowest form can lie well under it. Against 10 measured activation energies of H₂'s reaction with dangling bonds and of the H's loss, with zero-point terms, HSE06 was 0.35 eV off on average (16% of their size). That missed our marks, but beat predicting no change between like cases. The others' mean misses were: HISS 0.36 eV (17%), r²SCAN 0.39 eV (18%). At the Si and Ge of a channel, its barriers counted from H₂ in the gas were on average 0.33 eV too low (21%), and its energies to free an H atom 0.48 eV too high (18%). Some of the measured barriers count from H₂ dissolved in the oxide, which could move that first error by 0.1 eV (6%) either way. Those are all in Si, SiGe, SiC or SiO₂, and no other material's, passivant's or step's energy was checked."}], "members": [{"member": "−1", "note": "It breaks Si112–Si128. It forms Si112–H259. The hybrids' values are single points on r²SCAN's path. In HSE06, HISS and r²SCAN throughout the step a carrier stays in the stack's own bands, or on atoms further from the site, so the reacting atoms have another charge than the cell's, and the energies have no correction.", "HSE06": 0.12, "HISS": 0.17, "r²SCAN": 0.09}, {"member": "no added charge", "note": "It breaks Si112–Si128. It forms Si112–H259.", "HSE06": 0.12, "HISS": 0.17, "r²SCAN": 0.09, "RPBE": 0.08}, {"member": "+1", "note": "It breaks Si117–Si128. It forms Si117–H259.", "HSE06": 0.05, "HISS": 0.09, "r²SCAN": 0.04}], "agreement": {"margin": 0.05, "all methods": {"on_each_member's_sign": {"agree": 2, "disagree": 0, "too_close_to_tell": 1}, "on_each_pair's_order": {"agree": 0, "disagree": 0, "too_close_to_tell": 3}}, "HISS against HSE06": {"on_each_member's_sign": {"agree": 2, "disagree": 0, "too_close_to_tell": 1}, "on_each_pair's_order": {"agree": 2, "disagree": 0, "too_close_to_tell": 1}, "mean_difference": 0.0467, "mean_absolute_difference_as_percent_of_the_mean_size": 48.3, "mean_absolute_difference_in_changes_between_members_as_percent_of_their_mean_size": null}, "r²SCAN against HSE06": {"on_each_member's_sign": {"agree": 2, "disagree": 0, "too_close_to_tell": 1}, "on_each_pair's_order": {"agree": 0, "disagree": 0, "too_close_to_tell": 3}, "mean_difference": -0.0233, "mean_absolute_difference_as_percent_of_the_mean_size": 24.1, "mean_absolute_difference_in_changes_between_members_as_percent_of_their_mean_size": null}}}, {"quantity": "the reaction energy, in eV", "methods_and_checks": [{"for": ["−1"], "about": "Plane-wave PAW DFT, with waves that fade out about a cutoff of 510 eV and end at 561, the one k-point (¼, ¼, ¼) and 0.01 eV of Gaussian smearing. A learned potential proposed each route, and r²SCAN and HSE06 each relaxed its ends and its elastic band, unless a member's note says otherwise. The other hybrids are single points on HSE06's path, and the other functionals on r²SCAN's. Each member has its own lowest route, so the partner atoms can differ, as well as what the series changes. A route has a start and an end. Each is this route's own local minimum, with the reactants or the products side by side, and their lowest form can lie well under it. Against 10 measured activation energies of H₂'s reaction with dangling bonds and of the H's loss, with zero-point terms, HSE06 was 0.35 eV off on average (16% of their size). That missed our marks, but beat predicting no change between like cases. The others' mean misses were: HISS 0.36 eV (17%), r²SCAN 0.39 eV (18%). At the Si and Ge of a channel, its barriers counted from H₂ in the gas were on average 0.33 eV too low (21%), and its energies to free an H atom 0.48 eV too high (18%). Some of the measured barriers count from H₂ dissolved in the oxide, which could move that first error by 0.1 eV (6%) either way. Those are all in Si, SiGe, SiC or SiO₂, and no other material's, passivant's or step's energy was checked. For SiO₂ on Si(001), the HSE06 barrier for holes from Si into amorphous SiO₂, as a mean over its interfaces, is 0.74 eV (17%) under the median of 4 laboratories' measurements. For SiO₂ on Si(001), the HSE06 barrier for electrons from the valence edge of Si into amorphous SiO₂, as a mean over its interfaces, is 0.49 eV (12%) under the median of 2 laboratories' measurements."}, {"for": ["no added charge"], "about": "Plane-wave PAW DFT, with waves that fade out about a cutoff of 510 eV and end at 561, the one k-point (¼, ¼, ¼) and 0.01 eV of Gaussian smearing. A learned potential proposed each route, and r²SCAN and HSE06 each relaxed its ends and its elastic band, unless a member's note says otherwise. The other hybrids are single points on HSE06's path, and the other functionals on r²SCAN's. Each member has its own lowest route, so the partner atoms can differ, as well as what the series changes. A route has a start and an end. Each is this route's own local minimum, with the reactants or the products side by side, and their lowest form can lie well under it. Against 10 measured activation energies of H₂'s reaction with dangling bonds and of the H's loss, with zero-point terms, HSE06 was 0.35 eV off on average (16% of their size). That missed our marks, but beat predicting no change between like cases. The others' mean misses were: HISS 0.36 eV (17%), r²SCAN 0.39 eV (18%). At the Si and Ge of a channel, its barriers counted from H₂ in the gas were on average 0.33 eV too low (21%), and its energies to free an H atom 0.48 eV too high (18%). Some of the measured barriers count from H₂ dissolved in the oxide, which could move that first error by 0.1 eV (6%) either way. Those are all in Si, SiGe, SiC or SiO₂, and no other material's, passivant's or step's energy was checked."}], "members": [{"member": "−1", "note": "It breaks Si112–Si128. It forms Si112–H259. The hybrids' values are single points on r²SCAN's path. In HSE06, HISS and r²SCAN throughout the step a carrier stays in the stack's own bands, or on atoms further from the site, so the reacting atoms have another charge than the cell's, and the energies have no correction.", "HSE06": 1.96, "HISS": 2.11, "r²SCAN": 1.9}, {"member": "no added charge", "note": "It breaks Si112–Si128. It forms Si112–H259.", "HSE06": 1.97, "HISS": 2.12, "r²SCAN": 1.92, "RPBE": 1.81}], "agreement": {"margin": 0.05, "all methods": {"on_each_member's_sign": {"agree": 2, "disagree": 0}, "on_each_pair's_order": {"agree": 0, "disagree": 0, "too_close_to_tell": 1}}, "HISS against HSE06": {"on_each_member's_sign": {"agree": 2, "disagree": 0}, "on_each_pair's_order": {"agree": 0, "disagree": 0, "too_close_to_tell": 1}, "mean_difference": 0.15, "mean_absolute_difference_as_percent_of_the_mean_size": 7.6, "mean_absolute_difference_in_changes_between_members_as_percent_of_their_mean_size": null}, "r²SCAN against HSE06": {"on_each_member's_sign": {"agree": 2, "disagree": 0}, "on_each_pair's_order": {"agree": 0, "disagree": 0, "too_close_to_tell": 1}, "mean_difference": -0.055, "mean_absolute_difference_as_percent_of_the_mean_size": 2.8, "mean_absolute_difference_in_changes_between_members_as_percent_of_their_mean_size": null}}}, {"quantity": "the top's height over the separated reactants, with the site neutral, any molecule in the gas and any carrier at the band edge of Si, in eV", "methods_and_checks": [{"for": ["no added charge"], "about": "Plane-wave PAW DFT, with waves that fade out about a cutoff of 510 eV and end at 561, the one k-point (¼, ¼, ¼) and 0.01 eV of Gaussian smearing. A learned potential proposed each route, and r²SCAN and HSE06 each relaxed its ends and its elastic band, unless a member's note says otherwise. The other hybrids are single points on HSE06's path, and the other functionals on r²SCAN's. Each member has its own lowest route, so the partner atoms can differ, as well as what the series changes. A route has a start and an end. Each is this route's own local minimum, with the reactants or the products side by side, and their lowest form can lie well under it. Against 10 measured activation energies of H₂'s reaction with dangling bonds and of the H's loss, with zero-point terms, HSE06 was 0.35 eV off on average (16% of their size). That missed our marks, but beat predicting no change between like cases. The others' mean misses were: HISS 0.36 eV (17%), r²SCAN 0.39 eV (18%). At the Si and Ge of a channel, its barriers counted from H₂ in the gas were on average 0.33 eV too low (21%), and its energies to free an H atom 0.48 eV too high (18%). Some of the measured barriers count from H₂ dissolved in the oxide, which could move that first error by 0.1 eV (6%) either way. Those are all in Si, SiGe, SiC or SiO₂, and no other material's, passivant's or step's energy was checked."}, {"for": ["+1"], "about": "Plane-wave PAW DFT, with waves that fade out about a cutoff of 510 eV and end at 561, the one k-point (¼, ¼, ¼) and 0.01 eV of Gaussian smearing. A learned potential proposed each route, and r²SCAN and HSE06 each relaxed its ends and its elastic band, unless a member's note says otherwise. The other hybrids are single points on HSE06's path, and the other functionals on r²SCAN's. Each member has its own lowest route, so the partner atoms can differ, as well as what the series changes. A route has a start and an end. Each is this route's own local minimum, with the reactants or the products side by side, and their lowest form can lie well under it. Against 10 measured activation energies of H₂'s reaction with dangling bonds and of the H's loss, with zero-point terms, HSE06 was 0.35 eV off on average (16% of their size). That missed our marks, but beat predicting no change between like cases. The others' mean misses were: HISS 0.36 eV (17%), r²SCAN 0.39 eV (18%). At the Si and Ge of a channel, its barriers counted from H₂ in the gas were on average 0.33 eV too low (21%), and its energies to free an H atom 0.48 eV too high (18%). Some of the measured barriers count from H₂ dissolved in the oxide, which could move that first error by 0.1 eV (6%) either way. Those are all in Si, SiGe, SiC or SiO₂, and no other material's, passivant's or step's energy was checked. For SiO₂ on Si(001), the HSE06 barrier for holes from Si into amorphous SiO₂, as a mean over its interfaces, is 0.74 eV (17%) under the median of 4 laboratories' measurements. For SiO₂ on Si(001), the HSE06 barrier for electrons from the valence edge of Si into amorphous SiO₂, as a mean over its interfaces, is 0.49 eV (12%) under the median of 2 laboratories' measurements."}], "members": [{"member": "no added charge", "note": "It breaks Si112–Si128. It forms Si112–H259.", "HSE06": 2.09, "HISS": 2.29, "r²SCAN": 2.01, "RPBE": 1.89}, {"member": "+1", "note": "It breaks Si117–Si128. It forms Si117–H259.", "HSE06": 1.99, "HISS": 1.95, "r²SCAN": 2.12}], "agreement": {"margin": 0.05, "all methods": {"on_each_member's_sign": {"agree": 2, "disagree": 0}, "on_each_pair's_order": {"agree": 0, "disagree": 1}}, "HISS against HSE06": {"on_each_member's_sign": {"agree": 2, "disagree": 0}, "on_each_pair's_order": {"agree": 1, "disagree": 0}, "mean_difference": 0.08, "mean_absolute_difference_as_percent_of_the_mean_size": 5.9, "mean_absolute_difference_in_changes_between_members_as_percent_of_their_mean_size": 240.0}, "r²SCAN against HSE06": {"on_each_member's_sign": {"agree": 2, "disagree": 0}, "on_each_pair's_order": {"agree": 0, "disagree": 1}, "mean_difference": 0.025, "mean_absolute_difference_as_percent_of_the_mean_size": 5.1, "mean_absolute_difference_in_changes_between_members_as_percent_of_their_mean_size": 210.0}}}]}